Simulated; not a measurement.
{"series": "on α-cristobalite SiO₂(101) with 4.9 single silanols per nm²: SiMe(OMe)₃ binds at O–H and loses OMe as MeOH, with or without a helper, whose own adsorption counts in energies from the gas", "what_changes": "the helping molecule", "about": "These values are gathered from the members' own records, and the series may have further members that aren't given here. A pair of members is compared in the methods that have both. The methods disagree on it if two put it in opposite orders, each by more than any stated margin, and it's otherwise too close to tell if one is within that margin. Signs are counted likewise. A percentage is null where the mean size is within the margin. Agreement between methods doesn't show that they're right.", "quantities": [{"quantity": "the barrier from the lowest earlier minimum on the surface to the saddle, in eV", "methods_and_checks": [{"for": ["one H₂O from the gas, which passes the proton on", "one MeNH₂ from the gas, which passes the proton on"], "about": "Plane-wave PAW DFT on slabs in VASP 6.6.1, with no zero-point terms. A learned potential proposed the structures, r²SCAN+rVV10 converged them, and any other method is a single point on those. This sort of step missed our check against measurements. Against 4 measured apparent activation energies, of silanes with silica's OH and of water with Al–CH₃, with zero-point terms added, r²SCAN+rVV10 was off by 0.27 eV on average (31% of their mean size), and too low in 2. On the same structures the error was 0.26 eV (30%) in HSE06-D3(BJ), 0.28 eV (33%) in rev-vdW-DF2, 0.48 eV (56%) in RPBE. Of 5 differences over 0.3 eV between those cases, r²SCAN+rVV10 had the right sign in 3, and was off by 0.45 eV (55%) on average. One reference was measured in supercritical CO₂, and one is our slope through two measured rates. No barrier of a metal precursor, or on a nitride, was checked. As a rough test of energies, one molecule's ligand exchanges in r²SCAN+rVV10 released this share of a whole cycle's measured heat, which includes the film's condensation: 72% for Al₂O₃. These checks, and any counts of repeated searches, are from calculations in our DFT code, another code. On our DFT code's structures for 81 cases, VASP's barriers and energies differed from that code's by a mean 0.016 eV in r²SCAN+rVV10 (1.4% of their mean size), by 0.009 eV or less in HSE06-D3(BJ) and RPBE (under 1%), and by 0.031 eV in rev-vdW-DF2 (3%). In the 38 quickest of 64 cases that were repeated whole, r²SCAN+rVV10's values differed by a median 0.013 eV (1%). But three of those searches ended with another path or site, and had values up to fourfold, or 1.5 eV, apart. RPBE has no dispersion term, so can put a state that dispersion binds, as it does a large adsorbed molecule, far too high. The methods' agreement is therefore also counted without it. A value “on a cluster” is a hybrid's on the slab, corrected to the named method on a cluster that is cut from it, and so isn't independent of that hybrid's."}, {"for": ["one NH₃ from the gas, which passes the proton on"], "about": "Plane-wave PAW DFT on slabs in VASP 6.6.1, with no zero-point terms. A learned potential proposed the structures, r²SCAN+rVV10 converged them, and any other method is a single point on those. This sort of step missed our check against measurements. Against 4 measured apparent activation energies, of silanes with silica's OH and of water with Al–CH₃, with zero-point terms added, r²SCAN+rVV10 was off by 0.27 eV on average (31% of their mean size), and too low in 2. On the same structures the error was 0.26 eV (30%) in HSE06-D3(BJ), 0.28 eV (33%) in rev-vdW-DF2, 0.48 eV (56%) in RPBE. Of 5 differences over 0.3 eV between those cases, r²SCAN+rVV10 had the right sign in 3, and was off by 0.45 eV (55%) on average. One reference was measured in supercritical CO₂, and one is our slope through two measured rates. No barrier of a metal precursor, or on a nitride, was checked. As a rough test of energies, one molecule's ligand exchanges in r²SCAN+rVV10 released this share of a whole cycle's measured heat, which includes the film's condensation: 72% for Al₂O₃. These checks, and any counts of repeated searches, are from calculations in our DFT code, another code. On our DFT code's structures for 81 cases, VASP's barriers and energies differed from that code's by a mean 0.016 eV in r²SCAN+rVV10 (1.4% of their mean size), by 0.009 eV or less in HSE06-D3(BJ) and RPBE (under 1%), and by 0.031 eV in rev-vdW-DF2 (3%). In the 38 quickest of 64 cases that were repeated whole, r²SCAN+rVV10's values differed by a median 0.013 eV (1%). But three of those searches ended with another path or site, and had values up to fourfold, or 1.5 eV, apart. RPBE has no dispersion term, so can put a state that dispersion binds, as it does a large adsorbed molecule, far too high. The methods' agreement is therefore also counted without it."}], "members": [{"member": "one H₂O from the gas, which passes the proton on", "r²SCAN+rVV10": 1.25, "CCSD(T) on a cluster": 1.47, "HSE06-D3(BJ)": 1.41, "rev-vdW-DF2": 1.22, "RPBE": 1.62, "ωB97M-V on a cluster": 1.4}, {"member": "one MeNH₂ from the gas, which passes the proton on", "r²SCAN+rVV10": 0.58, "HSE06-D3(BJ)": 0.75, "rev-vdW-DF2": 0.64, "RPBE": 1.21, "ωB97M-V on a cluster": 0.76}, {"member": "one NH₃ from the gas, which passes the proton on", "note": "No path was found."}], "agreement": {"margin": 0.03, "all methods but CCSD(T) on a cluster and RPBE and ωB97M-V on a cluster": {"on_each_member's_sign": {"agree": 2, "disagree": 0}, "on_each_pair's_order": {"agree": 1, "disagree": 0}}, "all methods": {"on_each_member's_sign": {"agree": 2, "disagree": 0}, "on_each_pair's_order": {"agree": 1, "disagree": 0}}, "HSE06-D3(BJ) against r²SCAN+rVV10": {"on_each_member's_sign": {"agree": 2, "disagree": 0}, "on_each_pair's_order": {"agree": 1, "disagree": 0}, "mean_difference": 0.165, "mean_absolute_difference_as_percent_of_the_mean_size": 18.0, "mean_absolute_difference_in_changes_between_members_as_percent_of_their_mean_size": 1.5}, "rev-vdW-DF2 against r²SCAN+rVV10": {"on_each_member's_sign": {"agree": 2, "disagree": 0}, "on_each_pair's_order": {"agree": 1, "disagree": 0}, "mean_difference": 0.015, "mean_absolute_difference_as_percent_of_the_mean_size": 4.9, "mean_absolute_difference_in_changes_between_members_as_percent_of_their_mean_size": 13.4}, "RPBE against r²SCAN+rVV10": {"on_each_member's_sign": {"agree": 2, "disagree": 0}, "on_each_pair's_order": {"agree": 1, "disagree": 0}, "mean_difference": 0.5, "mean_absolute_difference_as_percent_of_the_mean_size": 54.6, "mean_absolute_difference_in_changes_between_members_as_percent_of_their_mean_size": 38.8}, "ωB97M-V on a cluster against r²SCAN+rVV10": {"on_each_member's_sign": {"agree": 2, "disagree": 0}, "on_each_pair's_order": {"agree": 1, "disagree": 0}, "mean_difference": 0.165, "mean_absolute_difference_as_percent_of_the_mean_size": 18.0, "mean_absolute_difference_in_changes_between_members_as_percent_of_their_mean_size": 4.5}}}, {"quantity": "the largest rise on the whole way from the reactants to the products, any desorption included, in eV", "methods_and_checks": [{"for": ["one H₂O from the gas, which passes the proton on", "one MeNH₂ from the gas, which passes the proton on"], "about": "Plane-wave PAW DFT on slabs in VASP 6.6.1, with no zero-point terms. A learned potential proposed the structures, r²SCAN+rVV10 converged them, and any other method is a single point on those. This sort of step missed our check against measurements. Against 4 measured apparent activation energies, of silanes with silica's OH and of water with Al–CH₃, with zero-point terms added, r²SCAN+rVV10 was off by 0.27 eV on average (31% of their mean size), and too low in 2. On the same structures the error was 0.26 eV (30%) in HSE06-D3(BJ), 0.28 eV (33%) in rev-vdW-DF2, 0.48 eV (56%) in RPBE. Of 5 differences over 0.3 eV between those cases, r²SCAN+rVV10 had the right sign in 3, and was off by 0.45 eV (55%) on average. One reference was measured in supercritical CO₂, and one is our slope through two measured rates. No barrier of a metal precursor, or on a nitride, was checked. As a rough test of energies, one molecule's ligand exchanges in r²SCAN+rVV10 released this share of a whole cycle's measured heat, which includes the film's condensation: 72% for Al₂O₃. These checks, and any counts of repeated searches, are from calculations in our DFT code, another code. On our DFT code's structures for 81 cases, VASP's barriers and energies differed from that code's by a mean 0.016 eV in r²SCAN+rVV10 (1.4% of their mean size), by 0.009 eV or less in HSE06-D3(BJ) and RPBE (under 1%), and by 0.031 eV in rev-vdW-DF2 (3%). In the 38 quickest of 64 cases that were repeated whole, r²SCAN+rVV10's values differed by a median 0.013 eV (1%). But three of those searches ended with another path or site, and had values up to fourfold, or 1.5 eV, apart. RPBE has no dispersion term, so can put a state that dispersion binds, as it does a large adsorbed molecule, far too high. The methods' agreement is therefore also counted without it. A value “on a cluster” is a hybrid's on the slab, corrected to the named method on a cluster that is cut from it, and so isn't independent of that hybrid's."}, {"for": ["one NH₃ from the gas, which passes the proton on"], "about": "Plane-wave PAW DFT on slabs in VASP 6.6.1, with no zero-point terms. A learned potential proposed the structures, r²SCAN+rVV10 converged them, and any other method is a single point on those. This sort of step missed our check against measurements. Against 4 measured apparent activation energies, of silanes with silica's OH and of water with Al–CH₃, with zero-point terms added, r²SCAN+rVV10 was off by 0.27 eV on average (31% of their mean size), and too low in 2. On the same structures the error was 0.26 eV (30%) in HSE06-D3(BJ), 0.28 eV (33%) in rev-vdW-DF2, 0.48 eV (56%) in RPBE. Of 5 differences over 0.3 eV between those cases, r²SCAN+rVV10 had the right sign in 3, and was off by 0.45 eV (55%) on average. One reference was measured in supercritical CO₂, and one is our slope through two measured rates. No barrier of a metal precursor, or on a nitride, was checked. As a rough test of energies, one molecule's ligand exchanges in r²SCAN+rVV10 released this share of a whole cycle's measured heat, which includes the film's condensation: 72% for Al₂O₃. These checks, and any counts of repeated searches, are from calculations in our DFT code, another code. On our DFT code's structures for 81 cases, VASP's barriers and energies differed from that code's by a mean 0.016 eV in r²SCAN+rVV10 (1.4% of their mean size), by 0.009 eV or less in HSE06-D3(BJ) and RPBE (under 1%), and by 0.031 eV in rev-vdW-DF2 (3%). In the 38 quickest of 64 cases that were repeated whole, r²SCAN+rVV10's values differed by a median 0.013 eV (1%). But three of those searches ended with another path or site, and had values up to fourfold, or 1.5 eV, apart. RPBE has no dispersion term, so can put a state that dispersion binds, as it does a large adsorbed molecule, far too high. The methods' agreement is therefore also counted without it."}], "members": [{"member": "one H₂O from the gas, which passes the proton on", "r²SCAN+rVV10": 1.31, "CCSD(T) on a cluster": 1.47, "HSE06-D3(BJ)": 1.41, "rev-vdW-DF2": 1.23, "RPBE": 1.62, "ωB97M-V on a cluster": 1.4}, {"member": "one MeNH₂ from the gas, which passes the proton on", "r²SCAN+rVV10": 1.27, "HSE06-D3(BJ)": 1.22, "rev-vdW-DF2": 1.24, "RPBE": 1.21, "ωB97M-V on a cluster": 1.25}, {"member": "one NH₃ from the gas, which passes the proton on", "note": "No path was found."}], "agreement": {"margin": 0.03, "all methods but CCSD(T) on a cluster and RPBE and ωB97M-V on a cluster": {"on_each_member's_sign": {"agree": 2, "disagree": 0}, "on_each_pair's_order": {"agree": 0, "disagree": 0, "too_close_to_tell": 1}}, "all methods": {"on_each_member's_sign": {"agree": 2, "disagree": 0}, "on_each_pair's_order": {"agree": 0, "disagree": 0, "too_close_to_tell": 1}}, "HSE06-D3(BJ) against r²SCAN+rVV10": {"on_each_member's_sign": {"agree": 2, "disagree": 0}, "on_each_pair's_order": {"agree": 1, "disagree": 0}, "mean_difference": 0.025, "mean_absolute_difference_as_percent_of_the_mean_size": 5.8, "mean_absolute_difference_in_changes_between_members_as_percent_of_their_mean_size": 375.0}, "rev-vdW-DF2 against r²SCAN+rVV10": {"on_each_member's_sign": {"agree": 2, "disagree": 0}, "on_each_pair's_order": {"agree": 0, "disagree": 0, "too_close_to_tell": 1}, "mean_difference": -0.055, "mean_absolute_difference_as_percent_of_the_mean_size": 4.3, "mean_absolute_difference_in_changes_between_members_as_percent_of_their_mean_size": 125.0}, "RPBE against r²SCAN+rVV10": {"on_each_member's_sign": {"agree": 2, "disagree": 0}, "on_each_pair's_order": {"agree": 1, "disagree": 0}, "mean_difference": 0.125, "mean_absolute_difference_as_percent_of_the_mean_size": 14.3, "mean_absolute_difference_in_changes_between_members_as_percent_of_their_mean_size": 925.0}, "ωB97M-V on a cluster against r²SCAN+rVV10": {"on_each_member's_sign": {"agree": 2, "disagree": 0}, "on_each_pair's_order": {"agree": 1, "disagree": 0}, "mean_difference": 0.035, "mean_absolute_difference_as_percent_of_the_mean_size": 4.3, "mean_absolute_difference_in_changes_between_members_as_percent_of_their_mean_size": 275.0}}}, {"quantity": "the saddle's energy from the gas, in eV", "methods_and_checks": [{"for": ["one H₂O from the gas, which passes the proton on", "one MeNH₂ from the gas, which passes the proton on"], "about": "Plane-wave PAW DFT on slabs in VASP 6.6.1, with no zero-point terms. A learned potential proposed the structures, r²SCAN+rVV10 converged them, and any other method is a single point on those. This sort of step missed our check against measurements. Against 4 measured apparent activation energies, of silanes with silica's OH and of water with Al–CH₃, with zero-point terms added, r²SCAN+rVV10 was off by 0.27 eV on average (31% of their mean size), and too low in 2. On the same structures the error was 0.26 eV (30%) in HSE06-D3(BJ), 0.28 eV (33%) in rev-vdW-DF2, 0.48 eV (56%) in RPBE. Of 5 differences over 0.3 eV between those cases, r²SCAN+rVV10 had the right sign in 3, and was off by 0.45 eV (55%) on average. One reference was measured in supercritical CO₂, and one is our slope through two measured rates. No barrier of a metal precursor, or on a nitride, was checked. As a rough test of energies, one molecule's ligand exchanges in r²SCAN+rVV10 released this share of a whole cycle's measured heat, which includes the film's condensation: 72% for Al₂O₃. These checks, and any counts of repeated searches, are from calculations in our DFT code, another code. On our DFT code's structures for 81 cases, VASP's barriers and energies differed from that code's by a mean 0.016 eV in r²SCAN+rVV10 (1.4% of their mean size), by 0.009 eV or less in HSE06-D3(BJ) and RPBE (under 1%), and by 0.031 eV in rev-vdW-DF2 (3%). In the 38 quickest of 64 cases that were repeated whole, r²SCAN+rVV10's values differed by a median 0.013 eV (1%). But three of those searches ended with another path or site, and had values up to fourfold, or 1.5 eV, apart. RPBE has no dispersion term, so can put a state that dispersion binds, as it does a large adsorbed molecule, far too high. The methods' agreement is therefore also counted without it. A value “on a cluster” is a hybrid's on the slab, corrected to the named method on a cluster that is cut from it, and so isn't independent of that hybrid's."}, {"for": ["one NH₃ from the gas, which passes the proton on"], "about": "Plane-wave PAW DFT on slabs in VASP 6.6.1, with no zero-point terms. A learned potential proposed the structures, r²SCAN+rVV10 converged them, and any other method is a single point on those. This sort of step missed our check against measurements. Against 4 measured apparent activation energies, of silanes with silica's OH and of water with Al–CH₃, with zero-point terms added, r²SCAN+rVV10 was off by 0.27 eV on average (31% of their mean size), and too low in 2. On the same structures the error was 0.26 eV (30%) in HSE06-D3(BJ), 0.28 eV (33%) in rev-vdW-DF2, 0.48 eV (56%) in RPBE. Of 5 differences over 0.3 eV between those cases, r²SCAN+rVV10 had the right sign in 3, and was off by 0.45 eV (55%) on average. One reference was measured in supercritical CO₂, and one is our slope through two measured rates. No barrier of a metal precursor, or on a nitride, was checked. As a rough test of energies, one molecule's ligand exchanges in r²SCAN+rVV10 released this share of a whole cycle's measured heat, which includes the film's condensation: 72% for Al₂O₃. These checks, and any counts of repeated searches, are from calculations in our DFT code, another code. On our DFT code's structures for 81 cases, VASP's barriers and energies differed from that code's by a mean 0.016 eV in r²SCAN+rVV10 (1.4% of their mean size), by 0.009 eV or less in HSE06-D3(BJ) and RPBE (under 1%), and by 0.031 eV in rev-vdW-DF2 (3%). In the 38 quickest of 64 cases that were repeated whole, r²SCAN+rVV10's values differed by a median 0.013 eV (1%). But three of those searches ended with another path or site, and had values up to fourfold, or 1.5 eV, apart. RPBE has no dispersion term, so can put a state that dispersion binds, as it does a large adsorbed molecule, far too high. The methods' agreement is therefore also counted without it."}], "members": [{"member": "one H₂O from the gas, which passes the proton on", "r²SCAN+rVV10": -0.61, "CCSD(T) on a cluster": -0.35, "HSE06-D3(BJ)": -0.43, "rev-vdW-DF2": -0.5, "RPBE": 1.32, "ωB97M-V on a cluster": -0.43}, {"member": "one MeNH₂ from the gas, which passes the proton on", "r²SCAN+rVV10": -1.28, "HSE06-D3(BJ)": -1.15, "rev-vdW-DF2": -1.15, "RPBE": 0.72, "ωB97M-V on a cluster": -1.15}, {"member": "one NH₃ from the gas, which passes the proton on", "note": "No path was found."}], "agreement": {"margin": 0.03, "all methods but CCSD(T) on a cluster and RPBE and ωB97M-V on a cluster": {"on_each_member's_sign": {"agree": 2, "disagree": 0}, "on_each_pair's_order": {"agree": 1, "disagree": 0}}, "all methods": {"on_each_member's_sign": {"agree": 0, "disagree": 2}, "on_each_pair's_order": {"agree": 1, "disagree": 0}}, "HSE06-D3(BJ) against r²SCAN+rVV10": {"on_each_member's_sign": {"agree": 2, "disagree": 0}, "on_each_pair's_order": {"agree": 1, "disagree": 0}, "mean_difference": 0.155, "mean_absolute_difference_as_percent_of_the_mean_size": 16.4, "mean_absolute_difference_in_changes_between_members_as_percent_of_their_mean_size": 7.5}, "rev-vdW-DF2 against r²SCAN+rVV10": {"on_each_member's_sign": {"agree": 2, "disagree": 0}, "on_each_pair's_order": {"agree": 1, "disagree": 0}, "mean_difference": 0.12, "mean_absolute_difference_as_percent_of_the_mean_size": 12.7, "mean_absolute_difference_in_changes_between_members_as_percent_of_their_mean_size": 3.0}, "RPBE against r²SCAN+rVV10": {"on_each_member's_sign": {"agree": 0, "disagree": 2}, "on_each_pair's_order": {"agree": 1, "disagree": 0}, "mean_difference": 1.97, "mean_absolute_difference_as_percent_of_the_mean_size": 207.9, "mean_absolute_difference_in_changes_between_members_as_percent_of_their_mean_size": 10.4}, "ωB97M-V on a cluster against r²SCAN+rVV10": {"on_each_member's_sign": {"agree": 2, "disagree": 0}, "on_each_pair's_order": {"agree": 1, "disagree": 0}, "mean_difference": 0.155, "mean_absolute_difference_as_percent_of_the_mean_size": 16.4, "mean_absolute_difference_in_changes_between_members_as_percent_of_their_mean_size": 7.5}}}, {"quantity": "the adsorption energy, in eV", "methods_and_checks": [{"for": ["one H₂O from the gas, which passes the proton on", "one MeNH₂ from the gas, which passes the proton on"], "about": "Plane-wave PAW DFT on slabs in VASP 6.6.1, with no zero-point terms. A learned potential proposed the structures, r²SCAN+rVV10 converged them, and any other method is a single point on those. This sort of step missed our check against measurements. Against 4 measured apparent activation energies, of silanes with silica's OH and of water with Al–CH₃, with zero-point terms added, r²SCAN+rVV10 was off by 0.27 eV on average (31% of their mean size), and too low in 2. On the same structures the error was 0.26 eV (30%) in HSE06-D3(BJ), 0.28 eV (33%) in rev-vdW-DF2, 0.48 eV (56%) in RPBE. Of 5 differences over 0.3 eV between those cases, r²SCAN+rVV10 had the right sign in 3, and was off by 0.45 eV (55%) on average. One reference was measured in supercritical CO₂, and one is our slope through two measured rates. No barrier of a metal precursor, or on a nitride, was checked. As a rough test of energies, one molecule's ligand exchanges in r²SCAN+rVV10 released this share of a whole cycle's measured heat, which includes the film's condensation: 72% for Al₂O₃. These checks, and any counts of repeated searches, are from calculations in our DFT code, another code. On our DFT code's structures for 81 cases, VASP's barriers and energies differed from that code's by a mean 0.016 eV in r²SCAN+rVV10 (1.4% of their mean size), by 0.009 eV or less in HSE06-D3(BJ) and RPBE (under 1%), and by 0.031 eV in rev-vdW-DF2 (3%). In the 38 quickest of 64 cases that were repeated whole, r²SCAN+rVV10's values differed by a median 0.013 eV (1%). But three of those searches ended with another path or site, and had values up to fourfold, or 1.5 eV, apart. RPBE has no dispersion term, so can put a state that dispersion binds, as it does a large adsorbed molecule, far too high. The methods' agreement is therefore also counted without it. A value “on a cluster” is a hybrid's on the slab, corrected to the named method on a cluster that is cut from it, and so isn't independent of that hybrid's."}, {"for": ["one NH₃ from the gas, which passes the proton on"], "about": "Plane-wave PAW DFT on slabs in VASP 6.6.1, with no zero-point terms. A learned potential proposed the structures, r²SCAN+rVV10 converged them, and any other method is a single point on those. This sort of step missed our check against measurements. Against 4 measured apparent activation energies, of silanes with silica's OH and of water with Al–CH₃, with zero-point terms added, r²SCAN+rVV10 was off by 0.27 eV on average (31% of their mean size), and too low in 2. On the same structures the error was 0.26 eV (30%) in HSE06-D3(BJ), 0.28 eV (33%) in rev-vdW-DF2, 0.48 eV (56%) in RPBE. Of 5 differences over 0.3 eV between those cases, r²SCAN+rVV10 had the right sign in 3, and was off by 0.45 eV (55%) on average. One reference was measured in supercritical CO₂, and one is our slope through two measured rates. No barrier of a metal precursor, or on a nitride, was checked. As a rough test of energies, one molecule's ligand exchanges in r²SCAN+rVV10 released this share of a whole cycle's measured heat, which includes the film's condensation: 72% for Al₂O₃. These checks, and any counts of repeated searches, are from calculations in our DFT code, another code. On our DFT code's structures for 81 cases, VASP's barriers and energies differed from that code's by a mean 0.016 eV in r²SCAN+rVV10 (1.4% of their mean size), by 0.009 eV or less in HSE06-D3(BJ) and RPBE (under 1%), and by 0.031 eV in rev-vdW-DF2 (3%). In the 38 quickest of 64 cases that were repeated whole, r²SCAN+rVV10's values differed by a median 0.013 eV (1%). But three of those searches ended with another path or site, and had values up to fourfold, or 1.5 eV, apart. RPBE has no dispersion term, so can put a state that dispersion binds, as it does a large adsorbed molecule, far too high. The methods' agreement is therefore also counted without it."}], "members": [{"member": "one H₂O from the gas, which passes the proton on", "r²SCAN+rVV10": -1.86, "CCSD(T) on a cluster": -1.82, "HSE06-D3(BJ)": -1.84, "rev-vdW-DF2": -1.72, "RPBE": -0.3, "ωB97M-V on a cluster": -1.83}, {"member": "one MeNH₂ from the gas, which passes the proton on", "r²SCAN+rVV10": -1.85, "HSE06-D3(BJ)": -1.9, "rev-vdW-DF2": -1.79, "RPBE": -0.49, "ωB97M-V on a cluster": -1.91}, {"member": "one NH₃ from the gas, which passes the proton on", "r²SCAN+rVV10": -1.74, "HSE06-D3(BJ)": -1.75, "rev-vdW-DF2": -1.63, "RPBE": -0.22}], "agreement": {"margin": 0.03, "all methods but CCSD(T) on a cluster and RPBE and ωB97M-V on a cluster": {"on_each_member's_sign": {"agree": 3, "disagree": 0}, "on_each_pair's_order": {"agree": 2, "disagree": 0, "too_close_to_tell": 1}}, "all methods": {"on_each_member's_sign": {"agree": 3, "disagree": 0}, "on_each_pair's_order": {"agree": 2, "disagree": 0, "too_close_to_tell": 1}}, "HSE06-D3(BJ) against r²SCAN+rVV10": {"on_each_member's_sign": {"agree": 3, "disagree": 0}, "on_each_pair's_order": {"agree": 2, "disagree": 0, "too_close_to_tell": 1}, "mean_difference": -0.0133, "mean_absolute_difference_as_percent_of_the_mean_size": 1.5, "mean_absolute_difference_in_changes_between_members_as_percent_of_their_mean_size": 58.3}, "rev-vdW-DF2 against r²SCAN+rVV10": {"on_each_member's_sign": {"agree": 3, "disagree": 0}, "on_each_pair's_order": {"agree": 2, "disagree": 0, "too_close_to_tell": 1}, "mean_difference": 0.103, "mean_absolute_difference_as_percent_of_the_mean_size": 5.7, "mean_absolute_difference_in_changes_between_members_as_percent_of_their_mean_size": 66.7}, "RPBE against r²SCAN+rVV10": {"on_each_member's_sign": {"agree": 3, "disagree": 0}, "on_each_pair's_order": {"agree": 2, "disagree": 0, "too_close_to_tell": 1}, "mean_difference": 1.48, "mean_absolute_difference_as_percent_of_the_mean_size": 81.5, "mean_absolute_difference_in_changes_between_members_as_percent_of_their_mean_size": 166.7}, "ωB97M-V on a cluster against r²SCAN+rVV10": {"on_each_member's_sign": {"agree": 2, "disagree": 0}, "on_each_pair's_order": {"agree": 0, "disagree": 0, "too_close_to_tell": 1}, "mean_difference": -0.015, "mean_absolute_difference_as_percent_of_the_mean_size": 2.4, "mean_absolute_difference_in_changes_between_members_as_percent_of_their_mean_size": null}}}, {"quantity": "the reaction energy, in eV", "methods_and_checks": [{"for": ["one H₂O from the gas, which passes the proton on", "one MeNH₂ from the gas, which passes the proton on"], "about": "Plane-wave PAW DFT on slabs in VASP 6.6.1, with no zero-point terms. A learned potential proposed the structures, r²SCAN+rVV10 converged them, and any other method is a single point on those. This sort of step missed our check against measurements. Against 4 measured apparent activation energies, of silanes with silica's OH and of water with Al–CH₃, with zero-point terms added, r²SCAN+rVV10 was off by 0.27 eV on average (31% of their mean size), and too low in 2. On the same structures the error was 0.26 eV (30%) in HSE06-D3(BJ), 0.28 eV (33%) in rev-vdW-DF2, 0.48 eV (56%) in RPBE. Of 5 differences over 0.3 eV between those cases, r²SCAN+rVV10 had the right sign in 3, and was off by 0.45 eV (55%) on average. One reference was measured in supercritical CO₂, and one is our slope through two measured rates. No barrier of a metal precursor, or on a nitride, was checked. As a rough test of energies, one molecule's ligand exchanges in r²SCAN+rVV10 released this share of a whole cycle's measured heat, which includes the film's condensation: 72% for Al₂O₃. These checks, and any counts of repeated searches, are from calculations in our DFT code, another code. On our DFT code's structures for 81 cases, VASP's barriers and energies differed from that code's by a mean 0.016 eV in r²SCAN+rVV10 (1.4% of their mean size), by 0.009 eV or less in HSE06-D3(BJ) and RPBE (under 1%), and by 0.031 eV in rev-vdW-DF2 (3%). In the 38 quickest of 64 cases that were repeated whole, r²SCAN+rVV10's values differed by a median 0.013 eV (1%). But three of those searches ended with another path or site, and had values up to fourfold, or 1.5 eV, apart. RPBE has no dispersion term, so can put a state that dispersion binds, as it does a large adsorbed molecule, far too high. The methods' agreement is therefore also counted without it. A value “on a cluster” is a hybrid's on the slab, corrected to the named method on a cluster that is cut from it, and so isn't independent of that hybrid's."}, {"for": ["one NH₃ from the gas, which passes the proton on"], "about": "Plane-wave PAW DFT on slabs in VASP 6.6.1, with no zero-point terms. A learned potential proposed the structures, r²SCAN+rVV10 converged them, and any other method is a single point on those. This sort of step missed our check against measurements. Against 4 measured apparent activation energies, of silanes with silica's OH and of water with Al–CH₃, with zero-point terms added, r²SCAN+rVV10 was off by 0.27 eV on average (31% of their mean size), and too low in 2. On the same structures the error was 0.26 eV (30%) in HSE06-D3(BJ), 0.28 eV (33%) in rev-vdW-DF2, 0.48 eV (56%) in RPBE. Of 5 differences over 0.3 eV between those cases, r²SCAN+rVV10 had the right sign in 3, and was off by 0.45 eV (55%) on average. One reference was measured in supercritical CO₂, and one is our slope through two measured rates. No barrier of a metal precursor, or on a nitride, was checked. As a rough test of energies, one molecule's ligand exchanges in r²SCAN+rVV10 released this share of a whole cycle's measured heat, which includes the film's condensation: 72% for Al₂O₃. These checks, and any counts of repeated searches, are from calculations in our DFT code, another code. On our DFT code's structures for 81 cases, VASP's barriers and energies differed from that code's by a mean 0.016 eV in r²SCAN+rVV10 (1.4% of their mean size), by 0.009 eV or less in HSE06-D3(BJ) and RPBE (under 1%), and by 0.031 eV in rev-vdW-DF2 (3%). In the 38 quickest of 64 cases that were repeated whole, r²SCAN+rVV10's values differed by a median 0.013 eV (1%). But three of those searches ended with another path or site, and had values up to fourfold, or 1.5 eV, apart. RPBE has no dispersion term, so can put a state that dispersion binds, as it does a large adsorbed molecule, far too high. The methods' agreement is therefore also counted without it."}], "members": [{"member": "one H₂O from the gas, which passes the proton on", "r²SCAN+rVV10": -0.83, "HSE06-D3(BJ)": -0.94, "rev-vdW-DF2": -0.78, "RPBE": -0.24}, {"member": "one MeNH₂ from the gas, which passes the proton on", "r²SCAN+rVV10": -0.83, "HSE06-D3(BJ)": -0.94, "rev-vdW-DF2": -0.78, "RPBE": -0.22}, {"member": "one NH₃ from the gas, which passes the proton on", "r²SCAN+rVV10": -0.83, "HSE06-D3(BJ)": -0.94, "rev-vdW-DF2": -0.78, "RPBE": -0.22}], "agreement": {"margin": 0.03, "all methods but RPBE": {"on_each_member's_sign": {"agree": 3, "disagree": 0}, "on_each_pair's_order": {"agree": 0, "disagree": 0, "too_close_to_tell": 3}}, "all methods": {"on_each_member's_sign": {"agree": 3, "disagree": 0}, "on_each_pair's_order": {"agree": 0, "disagree": 0, "too_close_to_tell": 3}}, "HSE06-D3(BJ) against r²SCAN+rVV10": {"on_each_member's_sign": {"agree": 3, "disagree": 0}, "on_each_pair's_order": {"agree": 0, "disagree": 0, "too_close_to_tell": 3}, "mean_difference": -0.11, "mean_absolute_difference_as_percent_of_the_mean_size": 13.3, "mean_absolute_difference_in_changes_between_members_as_percent_of_their_mean_size": null}, "rev-vdW-DF2 against r²SCAN+rVV10": {"on_each_member's_sign": {"agree": 3, "disagree": 0}, "on_each_pair's_order": {"agree": 0, "disagree": 0, "too_close_to_tell": 3}, "mean_difference": 0.05, "mean_absolute_difference_as_percent_of_the_mean_size": 6.0, "mean_absolute_difference_in_changes_between_members_as_percent_of_their_mean_size": null}, "RPBE against r²SCAN+rVV10": {"on_each_member's_sign": {"agree": 3, "disagree": 0}, "on_each_pair's_order": {"agree": 0, "disagree": 0, "too_close_to_tell": 3}, "mean_difference": 0.603, "mean_absolute_difference_as_percent_of_the_mean_size": 72.7, "mean_absolute_difference_in_changes_between_members_as_percent_of_their_mean_size": null}}}]}